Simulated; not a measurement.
{"formula": "Cu4Au5In", "space_group": "P4/mmm", "property": "electric field gradients and quadrupole couplings", "method": {"name": "r²SCAN", "program": "dft", "known_error": "These runs use's own PAW data, which differ from the ground state's."}, "notes": ["The gradients are for atoms at rest. Vzz is the tensor's principal value of largest size. A coupling is the size of eQVzz/h, for the isotope's tabulated quadrupole moment Q (Stone, IAEA, INDC(NDS)-0833, 2021). A site's number counts its element's sites in the structure's order.", "Spin–orbit coupling is left out, which can move the gradients at and beside Au and In. In our tests it moved some heavy elements' by next to nothing, and Bi's in Bi₂Se₃ by over half."], "caution": "Some of these results are doubtful; see the notes after them.", "structure": {"cell": {"a": 3.189, "c": 15.275}, "sites": [["Cu", "2g", 0, 0, 0.0939], ["Cu", "2g", 0, 0, 0.2806], ["Au", "1c", 0.5, 0.5, 0], ["Au", "2h", 0.5, 0.5, 0.1871], ["Au", "2h", 0.5, 0.5, 0.3765], ["In", "1b", 0, 0, 0.5]], "relaxed_in": "r²SCAN", "starting_structure": "a calculated one from the Alexandria database"}, "values": {"sites": {"Cu1": {"Vzz_1e21_V_per_m2": 0.27, "asymmetry": 0.0, "isotope": "63Cu", "quadrupole_coupling_size_MHz": 1.41, "highest_NQR_line_MHz": 0.707}, "Cu2": {"Vzz_1e21_V_per_m2": 0.9, "asymmetry": 0.0, "isotope": "63Cu", "quadrupole_coupling_size_MHz": 4.81, "highest_NQR_line_MHz": 2.4}, "Au1": {"Vzz_1e21_V_per_m2": -7.16, "asymmetry": 0.0, "Vzz_axis": "along c (towards a neighbouring Au)", "isotope": "197Au", "quadrupole_coupling_size_MHz": 94.7, "highest_NQR_line_MHz": 47.3}, "Au2": {"Vzz_1e21_V_per_m2": -6.23, "asymmetry": 0.0, "Vzz_axis": "along c (towards a neighbouring Au)", "isotope": "197Au", "quadrupole_coupling_size_MHz": 82.4, "highest_NQR_line_MHz": 41.2}, "Au3": {"Vzz_1e21_V_per_m2": -1.32, "asymmetry": 0.0, "Vzz_axis": "along c (towards a neighbouring Au)", "isotope": "197Au", "quadrupole_coupling_size_MHz": 17.4, "highest_NQR_line_MHz": 8.71}, "In": {"Vzz_1e21_V_per_m2": -2.87, "asymmetry": 0.0, "isotope": "115In", "quadrupole_coupling_size_MHz": 53.5, "highest_NQR_line_MHz": 8.92}}}, "ground_state": {"method": "r²SCAN", "program": "dft", "energy_above_hull_meV_per_atom": 35, "magnetic_order": "none"}, "notes_on_the_results": {"notes": ["At Au3, a coarser mesh of k-points changes the gradient by 17%.", "By Löwdin's projections in the DFT code, Au1's d orbitals hold 9.77 electrons, and dxy + dx²−y² − (dxz + dyz)/2 − dz² is +0.02, with z along the axis of Vzz; Au2's d orbitals hold 9.77 electrons, and dxy + dx²−y² − (dxz + dyz)/2 − dz² is +0.02, with z along the axis of Vzz; Au3's d orbitals hold 9.72 electrons, and dxy + dx²−y² − (dxz + dyz)/2 − dz² is +0.02, with z along the axis of Vzz. These counts move charge from anions to cations, so they compare only between sites with like neighbours, and to about 0.03 electron. A positive imbalance makes Vzz more positive, but uneven p orbitals, which aren't counted, often outweigh it.", "The gradient at Au1, Au2 and Au3 is less sure than the known error says. Those of linear gold(I) were 11 to 38% too small, and those of square-planar gold(III) up to 1.9 mm/s off, most of all where the measured one is near zero.", "At Cu1, Cu2 and In, a coarser mesh of k-points may change the gradient by up to a quarter, or by 0.04 × 10²¹ V/m² where it is small."]}, "run_times": {"this_property": ["r²SCAN single point with electric field gradients (10 atoms, 2,592 k-points): 2.0 min on 4 vCPUs (Intel Xeon).", "r²SCAN single point with electric field gradients on a coarser k-mesh as a check (10 atoms, 1,176 k-points): 38 s on 4 vCPUs (Intel Xeon).", "r²SCAN single point (10 atoms, 576 k-points): 35 s on 4 vCPUs (AMD EPYC).", "Together these used 13 vCPU-minutes."]}}